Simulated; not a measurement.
{"formula": "CeSi5", "space_group": "Immm", "property": "phonon-limited electrical resistivity", "method": {"name": "An attempt at harmonic phonons and their coupling to each spin's electrons by linear response in PBEsol, without spin–orbit coupling", "program": "dft", "known_error": "It leaves out magnons and disorder of the spins, and in our tests it gave 0.24 to 0.79 times the measured resistivities of seven magnets that are ordered at 300 K, and Fe's current a polarisation of 21%, against 77% measured in a film (arXiv:2412.20531), but no crystal in those tests has f electrons among its bands."}, "notes": ["It's in PBEsol since we don't run r²SCAN's linear response on magnets.", "The remaining notes are on the crystal's structure and ground state.", "r²SCAN leaves the 4f electron of trivalent Ce at the Fermi level, which can make an insulator a metal. A partly filled 4f shell has several states in r²SCAN, and a calculation can end in one that is up to 0.1 eV per atom above the lowest."], "caution": "The crystal's structure or ground state is in some doubt; see the notes after the results.", "structure": {"cell": {"a": 3.739, "b": 6.044, "c": 9.294}, "sites": [["Ce", "2a", 0, 0, 0], ["Si", "2d", 0.5, 0, 0.5], ["Si", "8l", 0, 0.195, 0.3278]], "relaxed_in": "r²SCAN", "starting_structure": "a calculated one from the Materials Project"}, "values": {"resistivity_300K_microohm_cm": null}, "ground_state": {"method": "r²SCAN", "program": "dft", "energy_above_hull_meV_per_atom": 154, "magnetic_order": "ferromagnetic", "kind_of_order_is_decided_in_this_method": false}, "notes_on_the_results": {"notes": ["No value is given. PBEsol loses its moments, so the response would be of another state than the ground state's. Either state may be the real one. PBEsol treats the f electrons of Ce as ordinary band electrons, which is wrong where they are nearly localised.", "The remaining notes are on the crystal's structure and ground state.", "The magnetic order is undecided, since the lowest states are too close to rank with confidence. DFT often gives a metal weak moments that the real one lacks, so this one's may not be real."]}, "run_times": {"this_property": ["PBEsol single point, 3 runs (6 atoms): from 4 s (80 k-points, spin-polarised) to 10 s (864 k-points, spin-polarised) on 4 vCPUs (Intel Xeon), summing to 21 s.", "PBEsol relaxation (6 atoms, 360 k-points, 5 steps): 16 s on 4 vCPUs (Intel Xeon).", "Together these used 2.5 vCPU-minutes."]}}